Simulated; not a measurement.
{"formula": "K4Y3US8", "space_group": "R-3m", "property": "magnetic ground state among collinear orders", "method": {"name": "r²SCAN+rVV10", "program": "dft", "known_error": "On compounds of Ce, Yb and the actinides in our tests, it told rightly whether a magnet has a net moment or is an antiferromagnet in 29 of 41, and gave moments to 30 of 43 that have no magnetic order. Its competing phases and elements may have used any of our builds. Put on one zero, their energies agreed within 0.13 meV per atom in nine of ten, but about one magnetic run in fifty ended in another state."}, "notes": ["The moments are spins alone, and a site's is that within a sphere whose radius is about 0.4 of its atom's shortest bond.", "The values with spin–orbit coupling rest on a further run, with no atom moved and the spins started along c. All the others leave it out. A small change in an actinide's spin doesn't show that the coupling matters little.", "A partly filled 5f shell has several states in r²SCAN, and a calculation can end in one that is up to 0.1 eV per atom above the lowest, with another gap and another ranking of the magnetic orders.", "The moments on uranium are the spins alone, without the orbital moment, which opposes the spin and is usually as large or larger. The real moments on uranium, and their order, may be quite different, or they may vanish.", "r²SCAN puts the filled 5f levels of uranium too high and the empty ones too low, so the real gap may be much wider than r²SCAN's."], "caution": "Some of these results are doubtful; see the notes after them.", "structure": {"cell": {"a": 8.119, "c": 21.81}, "sites": [["K", "3a", 0, 0, 0], ["K", "9e", 0.5, 0, 0], ["Y", "9d", 0.5, 0, 0.5], ["U", "3b", 0, 0, 0.5], ["S", "6c", 0, 0, 0.2347], ["S", "18h", 0.1637, 0.8363, 0.0979]], "relaxed_in": "r²SCAN+rVV10", "starting_structure": "a calculated one from the Alexandria database"}, "values": {"magnetic_order": "antiferromagnetic", "net_moment_μB_per_formula_unit": 0.0, "site_moments_μB": {"U": [2.58, -2.58]}, "with_spin_orbit": {"sizes_of_spin_moments_μB": {"U": 2.38}}, "without_it_on_the_same_k_points": {"sizes_of_spin_moments_μB": {"U": 2.59}}}, "ground_state": {"method": "r²SCAN+rVV10", "program": "dft", "energy_above_hull_meV_per_atom": 6}, "notes_on_the_results": {"notes": ["By their coarse meshes of k-points, the list's energies can be several meV off.", "Spins are opposed in 2/3 of the U–U pairs at 8.12 Å and in 1/3 at 8.65 Å. The spins form alternating (101) layers, 6.7 Å apart. With its spins parallel, the net moment is 3.00 μB per formula unit, which counts the spin outside the spheres too.", "This is the lowest state found from eight collinear starts. The list's distances and energies, per U, are from rougher runs with fewer k-points, on the structure relaxed from parallel spins. With the two compared states relaxed and with the full k-points, this state lies 15.7 meV per U below parallel spins. The order that is lowest in the list ends 2.1 meV per U above this one. The list leaves out further states, from +217 up.", "The starting structure's symmetry leaves electrons in a partly filled degenerate level, which this order's lower symmetry splits. Parallel spins weren't found with the same distortion, so the small difference between the two may hold more than a coupling of the spins.", "Spin–orbit coupling, which the search of orders leaves out, splits an f shell's levels by itself, so the real crystal may gain nothing by distorting.", "The ground state's band edges weren't searched for again with spin–orbit coupling, so its gap with that may be too wide."]}}